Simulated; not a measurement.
{"formula": "RbCuZrSe3", "space_group": "Cmcm", "property": "relaxed structure and ground state", "method": {"name": "rVV10", "program": "VASP 6.6.1", "in_general": "The crystal is relaxed with density functional theory in VASP, a plane-wave PAW code, using rVV10, a nonlocal van der Waals functional, with spin. DFT starts from a learned potential's guess (PET-MAD or PET-OMat) where that lies near the starting structure, and from the starting structure too where the guess goes far. A few collinear magnetic orders are tried wherever a moment survives, and the relaxation keeps the starting symmetry unless such an order lowers it. All this is at 0 K, for perfectly ordered crystals, without zero-point energy, spin–orbit coupling or a Hubbard U. VASP gives the energies, forces and stresses, and our own optimiser moves the atoms and the cell, with the stress corrected for the finite cutoff."}, "structure": {"cell": {"a": 3.955, "b": 15.162, "c": 10.329}, "sites": [["Rb", "4c", 0, 0.2532, 0.25], ["Cu", "4c", 0, 0.5351, 0.25], ["Zr", "4a", 0, 0, 0], ["Se", "4c", 0, 0.9357, 0.25], ["Se", "8f", 0, 0.3778, 0.5503]], "relaxed_in": "rVV10", "starting_structure": "a calculated one from the Alexandria database", "before_relaxation": {"space_group": "Cmcm", "cell": {"a": 3.933, "b": 15.591, "c": 10.269}, "sites": [["Rb", "4c", 0, 0.2526, 0.25], ["Cu", "4c", 0, 0.5312, 0.25], ["Zr", "4a", 0, 0, 0], ["Se", "4c", 0, 0.9361, 0.25], ["Se", "8f", 0, 0.3829, 0.5531]]}}, "values": {"volume_Å3_per_atom": 25.8, "density_g_per_cm3": 5.12, "formation_energy_eV_per_atom": -1.109, "band_gap_eV": 0.29, "least_direct_gap_eV": 0.29, "magnetic_order": "none"}, "notes_on_the_results": {"notes": ["Relaxed RbCuZrSe₃: space group Cmcm, 12 atoms in the primitive cell, 25.80 Å³ per atom, 5.12 g/cm³", "Neighbours: Rb has 8 Se (2 at 3.40, 4 at 3.48 and 2 at 3.63 Å). Cu has 4 Se (2 at 2.45 and 2 at 2.49 Å) and 4 Zr at 3.30 Å [CuSe₄ tetrahedron, angles 105 to 115°]. Zr has 6 Se at 2.76 Å and 4 Cu at 3.30 Å [ZrSe₆ octahedron, angles 87 to 93°]. Se1 has 2 Cu at 2.49 Å (105° apart), 2 Zr at 2.76 Å and 2 Rb at 3.40 Å. Se2 has 1 Cu at 2.45 Å, 2 Zr at 2.76 Å and 3 Rb (2 at 3.48 and 1 at 3.63 Å). The shortest Rb–Cu distance is 3.85 Å, Rb–Rb 3.95 Å, Cu–Cu 3.95 Å and Zr–Zr 3.95 Å.", "Formation energy: −1.109 eV per atom, from bcc Rb (space group Im-3m), fcc Cu (space group Fm-3m), hcp Zr (space group P6_3/mmc) and trigonal Se (space group P3_121).", "Magnetism: no moments survive from a start with parallel spins.", "Band gap (rVV10): 0.29 eV, direct, at Γ."]}, "run_times": {"this_calculation": ["The learned potential PET-MAD, first guess at the structure, which DFT may not use (12 atoms): 10 s on 4 vCPUs (Intel Xeon).", "VASP, rVV10 single point, 3 runs (12 atoms): from 64 s (20 k-points, spin-polarised, light settings) to 2.7 min (80 k-points) on 16 vCPUs (AMD EPYC), summing to 6.1 min.", "The learned potential PET-OMat, finite-difference Hessian to precondition DFT's relaxation (12 atoms): 8 s on 4 vCPUs (Intel Xeon).", "VASP, rVV10 relaxation (12 atoms, 48 k-points, 4 steps): 6.0 min on 16 vCPUs (AMD EPYC).", "VASP, rVV10 single point with band energies (12 atoms, 80 k-points, bands at 108 k-points): 4.8 min on 16 vCPUs (AMD EPYC).", "Together these used 4.5 vCPU-hours."]}}